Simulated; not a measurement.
{"formula": "CaAu4Ga2Sn", "space_group": "R-3m", "property": "orbital make-up of the electronic states", "method": {"name": "r²SCAN, with Löwdin's projections of the states", "program": "our DFT code", "known_error": "In our tests on 61 crystals, our DFT code and VASP agreed within 0.05 eV on a centre and 1 point on a share nine times in ten, but another choice of orbitals often changes a share by 10 to 60% of itself, and typically moves a centre by 0.1 eV, or by 0.3 for an early metal's d and 0.7 for a metal's p."}, "notes": ["Our DFT code projects the states on free atoms' orbitals, made orthogonal by Löwdin's method, and our own script averages over energy, so counts and shares are approximate.", "A shell's centre is the mean energy of the middle 80% of its filled states, over all its element's atoms, and its marks are the means around their 10% and 90% points. Its count includes its share of the bonds, so a formally empty shell has one too.", "Energies are from the Fermi level, and states are counted down to −12 eV, or −17 for Ga 4s, Ga 4p, Sn 5s and Sn 5p. A shell may have gaps between its marks, so its centre is a mean and needn't be a level. Weight in a distant band can pull a mark far out, and the centre too.", "Densities of states are of both spins, and are converged to about 5%, except beside narrow peaks and in dips. Those at the Fermi level are averaged over about 0.1 eV, so beside a steep edge they take in its tail.", "The rest of the states lies in shells that aren't named, such as most elements' outer s, or in no orbital, as between the atoms. Most metals' empty p shells aren't projected on, so their neighbours' counts and shares take in part of that weight.", "The empty d shell of Ca is projected on for the shares, and not for the counts.", "The d shell of Ca is wide enough to take in part of the neighbours' states, so its weight at the Fermi level can be too high.", "These states are calculated without spin–orbit coupling, which would split Au 5d and Sn 5p."], "values": {"filled_shells": {"Au 5d": {"electrons_per_atom": 9.6, "centre_eV": -4.94, "lower_mark_eV": -6.3, "upper_mark_eV": -3.6}, "Ga 4s": {"electrons_per_atom": 1.5, "centre_eV": -6.48, "lower_mark_eV": -9.3, "upper_mark_eV": -1.3}, "Ga 4p": {"electrons_per_atom": 2.4, "centre_eV": -3.71, "lower_mark_eV": -7.2, "upper_mark_eV": -0.6}, "Sn 5s": {"electrons_per_atom": 1.7, "centre_eV": -6.93, "lower_mark_eV": -9.6, "upper_mark_eV": -1.5}, "Sn 5p": {"electrons_per_atom": 2.7, "centre_eV": -3.25, "lower_mark_eV": -7.0, "upper_mark_eV": -0.5}}, "states_at_the_fermi_level_per_eV_per_atom": 0.28, "mean_states_per_eV_per_atom_in_ranges_from_the_fermi_level": {"−1.5 to 0 eV": 0.37, "−0.3 to 0 eV": 0.29, "0 to 0.3 eV": 0.29, "0 to 1.5 eV": 0.36}, "shares_at_the_fermi_level_percent": {"Ga 4p": 37, "Sn 5p": 17, "Au 5d": 12, "Ca 3d": 10, "Ga 4s": 6, "Sn 5s": 2, "the rest": 15}, "states_at_the_fermi_level_per_eV_per_atom_of_its_element": {"Ca 3d": 0.23, "Au 5d": 0.067, "Ga 4s": 0.068, "Ga 4p": 0.41, "Sn 5s": 0.051, "Sn 5p": 0.38}}, "structure": {"cell": {"a": 4.337, "c": 30.563}, "sites": [["Ca", "3a", 0, 0, 0], ["Au", "6c", 0, 0, 0.1187], ["Au", "6c", 0, 0, 0.3958], ["Ga", "6c", 0, 0, 0.2574], ["Sn", "3b", 0, 0, 0.5]], "relaxed_in": "r²SCAN", "starting_structure": "a calculated one from the Alexandria database"}, "ground_state": {"method": "r²SCAN", "program": "our DFT code", "energy_above_hull_meV_per_atom": 84, "magnetic_order": "none"}, "notes_on_the_results": {"notes": ["Within 1.5 eV of the Fermi level the density of states, per eV and atom and averaged over about 0.1 eV, is highest (0.47) at −1.20 eV. Within 1.5 eV of the Fermi level it is lowest (0.26) at +0.40 eV."]}, "run_times": {"this_property": ["Our DFT code, r²SCAN single point with density of states, 2 runs (8 atoms, 10×10×10 k-mesh, 18×18×18 k-mesh for the density of states): 22 to 48 s each on 16 vCPUs.", "Of these, the runs added for the analysis of the shells (methods run: r²SCAN) used 13 vCPU-minutes.", "Of these, the runs added for the analysis of the Fermi level (methods run: r²SCAN) used 5.9 vCPU-minutes.", "A calculation may also rest on runs that weren't added for it."]}}